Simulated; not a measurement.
{"film": "Rh", "face": "Rh(111)", "precursor": "Rh(CH2CHCH2)(CO)2", "co_reactants": ["O2"], "about": "A calculated cycle of thermal atomic layer deposition (ALD), in growth on one face of the film itself, so it says nothing of nucleation on another material. Its values are calculated, and use a measurement only where they say so. The precursor and the process may never have been tried, and volatility wasn't calculated. * marks an adsorbed species, (g) a gas and (s) a solid. Formulas show which atoms are joined, and no multiple bonds.", "caveat": "In rev-vdW-DF2's tests of this slab with Cl, CO and an adatom, a finer k-mesh than the energies' moved an energy of adsorption by up to 0.01 eV (0.6%), a wider cell (where the site was the same) by 0.04 eV (2.1%), and more held layers by 0.06 eV (3.0%), where the percentages are of those energies' mean size. The clean slab has no moment in rev-vdW-DF2, but r²SCAN+rVV10 has a magnetic state that is 3 meV an atom lower, which isn't used.", "series": ["Thermal ALD on Rh(111) with O2, in which the metal's precursor changes", "Thermal ALD on Rh(111) from Rh(CH2CHCH2)(CO)2, in which the co-reactant changes", "Thermal ALD from Rh(CH2CHCH2)(CO)2 and O2, in which the film or its face changes"], "conditions": "Rh(CH2CHCH2)(CO)2 at 10 Pa for 2 s, then O2 at 100 Pa for 10 s, each followed by 5 s in vacuum.", "method": {"slab": "The slab was cut from the crystal at rev-vdW-DF2's lattice (a = 3.811 Å), and is 6.6 Å thick, with its lowest 50% of atoms held.", "dft": "Plane-wave PAW DFT in our DFT code. Each adsorbed fragment and each step was calculated alone on a slab about 11 to 14 Å wide. Learned potentials proposed poses and paths, and rev-vdW-DF2 gave the structures and the adsorbates' harmonic vibrations. r²SCAN+rVV10, optB88-vdW and RPBE are single points on those. optB88-vdW is close kin to rev-vdW-DF2, so their agreement shows little. RPBE has no dispersion, and can leave a molecule unbound on those structures, which acts as a false barrier to its landing, so its kinetics means little for bulky precursors.", "network": "The steps were listed by rule: the loss of each ligand, the scissions of small fragments, chosen transfers of H and of ligands, and the ways to volatile products. A step outside that list may be faster. A metal complex or silane that any of our cycles doses is taken only in the pose in which it lands, even where a step makes it on the face. Some have a form that is lower by 0.2 to about 2 eV, so such a step can be far too slow. A larger ligand breaks down only by the one or two routes that a rough search with the learned potential PET-MAD found easiest, and takes H in one order. That choice matters: for one Ru precursor, adding other cycles' carbon fragments cut the growth 7 to 600 times, and the precursor's own deposition thousands of times.", "rates": "Harmonic transition-state theory, on the adsorbates' own modes less a saddle's lowest, with those under 50 cm⁻¹ raised to that, and ideal gases with their full entropy. There's no tunnelling, and equivalent paths count once. Diffusion and a molecule's landing in its adsorbed state are assumed to have no barrier. An atom joins or leaves a solid, with no barrier, as a bare adatom. On a flat face a lone one usually lies well above the solid, so the last ligand may leave more easily at a real step or island. A metal atom can also do so with one of the face's O, as at a kink, and in a further run with one halogen. Either can give etching, which may or may not be real. Where DFT's layers of a compound film's own elements, or of Al or Zn, gather into islands, atoms also pass straight between those and the solids, which can speed etching as well as growth, though a step's values are a lone adatom's. Other atoms first have to leave theirs.", "simulation": "Our own mean-field rate equations, with 15 sites a nm² and nothing fitted to measurements, ran from the clean face for up to 100 cycles. Residues can go on building up for thousands, so even a growth that isn't marked as still changing may later fall, or stop. By-products never return, one with a metal, Si or B but no C or H leaves no faster than its vapour pressure in that functional allows (where it isn't also a reactant, and the calculated solids and 100 Pa of O2 can make it up; RPBE's is often many powers of ten above the others', and can give false etching), and the face keeps its structure. In a cycle, residues stay on top and block the face, and a solid that their chemical potentials favour is only noted. The precursor was also run by itself, on the steps that all its cycles on this face share, and once more with its metal's carbides, nitrides, oxides and phosphides free to grow and one atomic layer of the film within reach. Any carbon of its own can also become graphite, with no barrier, in a third such run, and in no other. In those three its own O, and its N except on a nitride, are crowded as its other fragments are. No other solid has a surface of its own, so the model can miss the growth of an oxide that ends a real window. The cycles ended sooner only where they repeated exactly, or were very slow to integrate. Any others are marked as still changing if their deposit varied by over 5% plus 0.005 atoms a nm² in the last 30, unless they swing. A swing's mean can depend on the time steps. Bare foreign adatoms that are under 1e-20 a site name no solid, unless the face also holds islands of them, or bare carbon chains.", "crowding": "A fragment's binding weakens as in DFT's layers of it, or of one with the same two or more atoms other than H, and steeply beyond the densest, which a small cell can make too sharp for a large ligand. Any other, and NH3, is raised by the layer's spreading pressure times its van der Waals footprint, and if it's volatile by at most its binding. Any attraction in DFT's layers is left out, unless single atoms gather into islands. A gas with a calculated vapour pressure counts as volatile above 1e-4 Pa, a sharp switch that can itself start or stop the growth. Only this cycle's own layers lend their curves, so another cycle on this face may crowd the same fragment differently. A molecule that may lie on top of the layer takes almost no room, so one that evaporates slowly can pile up past a layer. A metal complex's saddle is raised as its reactants are, and any other by the mean of its two sides. There are no hydrogen bonds between unlike species, so NH3 and H2O are hindered too much. In 5678 of our rev-vdW-DF2 calculations of a fragment or a saddle in a layer of another, made after this rule was chosen, the mean rise was 0.52 eV, and 0.80 eV by this rule, whose mean error was 0.50 eV (77% of the rises' mean size). 40% of those layers were of O, CO, Cl or F, and 75% on pure metals. A full layer can jam, since a step's products need their whole size in it, which can give a false lack of growth. Growth can be very sensitive to those sizes: making one residue 7% smaller cut one cycle's a hundredfold, and giving fragments that differ only in H their own sizes, in place of one, moved some onsets by over 200 K, in several functionals alike. The model also assumes that H crowds only H, that bare metal atoms crowd only each other, that a co-reactant's own O, N, halogen, Si, B, Al or Zn species crowd only each other (but for O beside a halide or oxide precursor), and that all the rest crowd each other. In DFT's layers those groups do crowd each other. The assumption stands in for a real layer's defects and for reactions on top of it, so the groups' amounts can add up to more than a real face holds. One further run has a single group. Where a layer was calculated in two cells, and its lone fragment binds more strongly in the wider one than in the narrower, that gain is left out, as is any smaller repulsion."}, "checks_against_measurements": ["This model missed our pass mark against published processes (70% of each outcome right, and temperatures within 50 K, better than guessing their median and 75% in order). So did an earlier version, whose cases guided its changes. It ran at its own doses, on flat faces, and is fitted to no case, but wasn't built blind to any. Growth counted, self-limited or not, at any temperature that the paper tried, unless one foreign solid stayed favoured. The figures are rev-vdW-DF2's. Its new cases are too few for a pass. Of 6 processes that grew the metal, it grew it in 3, but all of those are just old cases with one more dose. In 6 that grew an oxide or a nitride, it grew no metal, but nothing else either. For 7 precursors, its temperatures of decomposition were a mean 219 K from the published ones (42% of the absolute temperature; +162 K with its sign), or 120 K (23%; +40 K) if their carbon can become graphite, against 85 K for guessing their median. Many of the published ones are only upper bounds, and one is disputed. On the old cases, which are no test of the changes, it grew the metal in 19 of the 24 that did (RPBE in 4, and rev-vdW-DF2 in 2 if every adsorbate crowds every other), and wrongly in 3 of the 11 that didn't. It was off by 78 K (16%; +58 K) in 18 lowest reported temperatures of growth, against 47 K for guessing, and by 267 K (50%; +255 K) in 8 of decomposition, or 126 K (24%; +37 K) with graphite, against 86 K. Temperatures outside 50 to 650 °C count as those ends, and without graphite 9 of the 15 precursors didn't decompose below 650 °C. Most of the processes that grew the metal burn the ligands of Ru, Rh or Ir, and none confirms the model's growth from a chloride, or of a silicide or an aluminide.", "Against the tabulated enthalpies of 26 whole reactions of 12 precursors (halides, carbonyls and RuO₄), for each molecule of precursor, the mean absolute error was 1.57 eV (47% of the mean size) in rev-vdW-DF2, 1.59 (47%) in r²SCAN+rVV10, 1.94 (57%) in optB88-vdW and 1.76 (52%) in RPBE. Every one was too far uphill in every method, so the methods' spread doesn't show this error. VASP repeated three of them in all but RPBE, and was a further 0.05 to 0.36 eV uphill (2% to 13% of the error). In rev-vdW-DF2, 93 differences between them of over 0.3 eV (5.1 on average) were 15% off, and 95% had the right sign. So rev-vdW-DF2 missed our pass mark (0.5 eV and 15%). For 3 that burn two precursors' ligands, the mean absolute error was 5.53 eV (8.9% of the mean size) in rev-vdW-DF2, 4.46 (7.1%) in r²SCAN+rVV10, 5.67 (9.1%) in optB88-vdW and 4.88 (7.8%) in RPBE. So rev-vdW-DF2 missed our pass mark (the same).", "Against 15 barriers of small molecules on Ru, Rh, Ir and NiAl, derived from measurements (three are those of functionals that match molecular beams, one of them RPBE), the mean absolute error was 0.41 eV (46% of the mean size) in rev-vdW-DF2, 0.50 (55%) in r²SCAN+rVV10, 0.35 (39%) in optB88-vdW and 0.16 (18%) in RPBE. On average rev-vdW-DF2 put the 7 from the gas 0.56 eV (77%) too low, the 5 splittings on the surface 0.29 eV (31%) too low and the 3 recombinations 0.28 eV (22%) too high. In rev-vdW-DF2, 29 differences between them of over 0.2 eV (0.87 on average) were 58% off, and 86% had the right sign. So rev-vdW-DF2 missed our pass mark (0.2 eV and 25%, with differences under 50% off and 85% right in sign). RPBE met it. Trends between faces are barely tested. No measured case had a halogen, a precursor or a large ligand, or was on Mo or a silicide.", "Against 9 binding energies of H, O and small molecules on Ru, Rh and Ir, derived from measurements, the mean absolute error was 0.33 eV (29% of the mean size) in rev-vdW-DF2, 0.49 (43%) in r²SCAN+rVV10, 0.33 (29%) in optB88-vdW and 0.29 (25%) in RPBE. In rev-vdW-DF2, all of them were too strong. RPBE's error is mostly that of NH₃ and two alkanes, which it binds too weakly or not at all. In rev-vdW-DF2, 7 differences between them of over 0.2 eV (0.61 on average) were 25% off, and 100% had the right sign. So rev-vdW-DF2 missed our pass mark (0.2 eV and 25%, with differences under 50% off and 85% right in sign). Trends between faces are barely tested. No measured case had a halogen, a precursor or a large ligand, or was on Mo or a compound."], "this_network": {"fragments": 60, "steps": {"with a saddle": 118, "with an estimated top": 2, "left out for want of a value": 1}, "layers": 11, "left_out": ["CH2* + O* → CH* + OH*"]}, "how_steps_are_given": "Each functional's list is the reaction energy and the barrier (electronic, in eV), and log10 of the rate constant per second at 200, 300 and 400 °C. All are for the bare face, and count from reactants that lie apart, so crowding changes them. A rate is the constant times each reactant's coverage, and a landing's is for one site at its dose's pressure. The bonds and the prefactor are rev-vdW-DF2's, and the prefactor goes with the electronic barrier at 300 °C. The lists of fastest steps rank only scissions, chosen transfers and desorption, and not additions or most other reverse steps, which may be faster.", "cycle": {"simulation": "rev-vdW-DF2's at 200 °C", "outcome": "self-limited growth", "its last cycle's balance for each Rh atom, to two figures, without traces but with side reactions, which an endless supply of gas can make huge": "Rh(CH2CHCH2)(CO)2(g) + 4.1 O2(g) → Rh(s) + 4.8 CO2(g) + 0.18 CO(g) + 1.9 H2(g) + 0.53 H2O(g)", "route": "One closed route along that cycle's net flows, for one unit of Rh. Others run beside it, so its net reaction needn't be the balance.", "net": {"reaction": "Rh(CH2CHCH2)(CO)2(g) + 4 O2(g) → Rh(s) + 5 CO2(g) + 5/2 H2(g)", "electronic energy, and free energy at 200, 300 and 400 °C with each gas at 1 bar, in eV": {"rev-vdW-DF2": [-17.16, -18.48, -18.69, -18.91], "r²SCAN+rVV10": [-16.86, -18.18, -18.4, -18.62], "optB88-vdW": [-17.16, -18.48, -18.69, -18.92], "RPBE": [-16.51, -17.83, -18.04, -18.26]}, "agreement": "The functionals agree on the sign at 300 °C, where they differ by up to 0.65 eV, or 4% of its mean size.", "by_other_methods": {"about": "Enthalpy at 298 K, partly from measurement. The gases and the solid's free atoms are in each method, in Gaussians, with rev-vdW-DF2's vibrations. The atoms condense by their elements' measured enthalpies of sublimation (CRC Handbook, 2000), and a compound forms from its elements in rev-vdW-DF2. It has no spin–orbit coupling, whose lowering of a heavy atom would put deposition further downhill. No rate or simulation uses it. Against the tabulated enthalpies of 12 reductions of gaseous halides and oxides by H₂, the mean absolute error was 0.46 eV (20% of the mean size) in ωB97M-V, 0.55 (23%) in ωB97M(2) and 0.35 (15%) in CCSD(T). So ωB97M-V missed our pass mark (0.5 eV and 15%). On the 26 reactions by which the slabs' methods were checked, the mean absolute error was 0.72 eV (21% of the mean size) in ωB97M-V, 0.85 (25%) in ωB97M(2) and 0.32 (9.4%) in CCSD(T). On the 3 that burn ligands, the mean absolute error was 1.68 eV (2.7% of the mean size) in ωB97M-V, 1.68 (2.7%) in ωB97M(2) and 0.32 (2.1%) in CCSD(T) (on the 1 that gave a value). No scored case had Rh or Ir.", "enthalpy_at_25_°C_eV": {"CCSD(T)": -18.14, "ωB97M-V": -18.29, "ωB97M(2)": -17.84}}}, "doses": [{"dose": "Rh(CH2CHCH2)(CO)2", "sum": "Rh(CH2CHCH2)(CO)2(g) + 2 O* → Rh(s) + 2 CO2(g) + CCHC* + 2 H2(g)", "steps": [{"step": "Rh(CH2CHCH2)(CO)2(g) → Rh(CH2CHCH2)(CO)2*", "rev-vdW-DF2": [-3.27, 0.0, 3.8, 3.7, 3.7], "r²SCAN+rVV10": [-3.78, 0.0, 3.8, 3.7, 3.7], "optB88-vdW": [-3.25, 0.0, 3.8, 3.7, 3.7], "RPBE": [-1.63, 0.0, 3.8, 3.7, 3.7]}, {"step": "Rh(CH2CHCH2)(CO)2* → Rh(CH2CHCH)(CO)2* + H*", "rev-vdW-DF2": [-0.18, 0.69, 6.8, 7.7, 8.4], "r²SCAN+rVV10": [-0.32, 0.57, 8.0, 8.7, 9.3], "optB88-vdW": [-0.02, 0.89, 4.6, 5.9, 6.8], "RPBE": [0.27, 1.21, 1.2, 3.1, 4.5], "bonds_at_the_saddle": "C–H 1.56 Å", "log10_prefactor": 13.8}, {"step": "Rh(CH2CHCH)(CO)2* → Rh(CO)2* + CH2CHCH*", "note": "Its top is the highest of several saddles.", "rev-vdW-DF2": [0.06, 7.0, 8.2, 9.0], "r²SCAN+rVV10": [0.01, 0.66, 6.9, 8.0, 8.8], "optB88-vdW": [0.12, 0.65, 6.9, 8.1, 8.9], "RPBE": [0.15, 0.61, 7.3, 8.4, 9.2], "bonds_at_the_saddle": "Rh–C 3.49 Å", "log10_prefactor": 13.8}, {"step": "Rh(CO)2* → Rh(CO)* + CO*", "rev-vdW-DF2": [0.16, 0.29, 10.0, 10.6, 11.0], "r²SCAN+rVV10": [0.25, 0.35, 9.4, 10.1, 10.5], "optB88-vdW": [0.13, 0.24, 10.6, 11.0, 11.4], "RPBE": [0.0, 0.12, 11.8, 12.0, 12.2], "bonds_at_the_saddle": "Rh–O 3.14 Å", "log10_prefactor": 13.1}, {"step": "CH2CHCH* → CH2CHC* + H*", "rev-vdW-DF2": [-0.22, 0.32, 10.7, 11.1, 11.4], "r²SCAN+rVV10": [-0.28, 0.3, 10.9, 11.3, 11.5], "optB88-vdW": [-0.15, 0.4, 9.9, 10.4, 10.8], "RPBE": [-0.17, 0.38, 10.1, 10.6, 11.0], "bonds_at_the_saddle": "C–H 1.57 Å", "log10_prefactor": 13.9}, {"step": "CH2CHC* → CHCHC* + H*", "rev-vdW-DF2": [0.02, 0.55, 8.4, 9.2, 9.8], "r²SCAN+rVV10": [-0.09, 0.49, 9.1, 9.8, 10.3], "optB88-vdW": [0.13, 0.66, 7.2, 8.2, 9.0], "RPBE": [0.15, 0.68, 7.0, 8.1, 8.9], "bonds_at_the_saddle": "C–H 1.58 Å", "log10_prefactor": 14.1}, {"step": "CHCHC* → CCHC* + H*", "rev-vdW-DF2": [0.23, 0.75, 6.4, 7.6, 8.4], "r²SCAN+rVV10": [0.19, 0.75, 6.4, 7.6, 8.4], "optB88-vdW": [0.32, 0.84, 5.5, 6.8, 7.8], "RPBE": [0.29, 0.81, 5.8, 7.1, 8.0], "bonds_at_the_saddle": "C–H 1.63 Å", "log10_prefactor": 14.2}, {"step": "Rh(CO)* → Rh* + CO*", "rev-vdW-DF2": [0.14, 0.35, 9.2, 9.9, 10.3], "r²SCAN+rVV10": [0.17, 0.31, 9.6, 10.2, 10.6], "optB88-vdW": [0.18, 0.34, 9.3, 9.9, 10.4], "RPBE": [0.25, 0.42, 8.5, 9.3, 9.8], "bonds_at_the_saddle": "Rh–C 2.54 Å", "log10_prefactor": 12.9}, {"step": "CO* + O* → CO2*", "times": "2", "rev-vdW-DF2": [0.95, 1.43, -2.1, 0.6, 2.5], "r²SCAN+rVV10": [1.12, 1.54, -3.2, -0.3, 1.7], "optB88-vdW": [0.86, 1.39, -1.6, 1.0, 2.9], "RPBE": [0.38, 1.36, -1.2, 1.3, 3.1], "bonds_at_the_saddle": "O–C 1.78 Å", "log10_prefactor": 13.2}, {"step": "CO2* → CO2(g)", "times": "2", "rev-vdW-DF2": [0.17, 0.17, 12.3, 12.4, 12.5], "r²SCAN+rVV10": [0.27, 0.27, 11.3, 11.6, 11.8], "optB88-vdW": [0.23, 0.23, 11.7, 11.9, 12.1], "RPBE": [-0.11, 0.0, 13.0, 13.1, 13.1], "log10_prefactor": 14.0}, {"step": "2 H* → H2*, with no saddle by assumption", "times": "2", "note": "Many starts of H2* fell apart as they relaxed on the learned potential PET-MAD, so the simulation lets it split and rejoin with no saddle, beside any path that has one. DFT didn't test that.", "reaction_energy_eV": {"rev-vdW-DF2": 0.57, "r²SCAN+rVV10": 0.62, "optB88-vdW": 0.53, "RPBE": 0.53}}, {"step": "H2* → H2(g)", "times": "2", "rev-vdW-DF2": [0.47, 0.47, 9.4, 10.2, 10.7], "r²SCAN+rVV10": [0.65, 0.65, 7.4, 8.6, 9.3], "optB88-vdW": [0.39, 0.39, 10.3, 10.9, 11.3], "RPBE": [0.22, 0.22, 12.0, 12.3, 12.6], "log10_prefactor": 14.3}, {"step": "Rh* → Rh(s)", "reaction_energy_eV": {"rev-vdW-DF2": -1.55, "r²SCAN+rVV10": -1.62, "optB88-vdW": -1.47, "RPBE": -1.36}}]}, {"dose": "O2", "sum": "CCHC* + 4 O2(g) → 3 CO2(g) + 1/2 H2(g) + 2 O*", "steps": [{"step": "CCHC* → CHC* + C*", "rev-vdW-DF2": [-0.02, 1.13, 2.1, 4.2, 5.6], "r²SCAN+rVV10": [-0.18, 1.13, 2.2, 4.2, 5.6], "optB88-vdW": [0.04, 1.13, 2.2, 4.2, 5.6], "RPBE": [0.07, 1.18, 1.6, 3.7, 5.2], "bonds_at_the_saddle": "C–C 2.15 Å", "log10_prefactor": 14.1}, {"step": "O2(g) → O2*", "times": "4", "rev-vdW-DF2": [-1.7, 0.0, 5.2, 5.1, 5.1], "r²SCAN+rVV10": [-1.71, 0.0, 5.2, 5.1, 5.1], "optB88-vdW": [-1.73, 0.0, 5.2, 5.1, 5.1], "RPBE": [-0.92, 0.0, 5.2, 5.1, 5.1]}, {"step": "O2* → 2 O*", "times": "4", "rev-vdW-DF2": [-2.72, 0.09, 12.3, 12.4, 12.5], "r²SCAN+rVV10": [-2.93, 0.15, 11.6, 11.9, 12.0], "optB88-vdW": [-2.72, 0.08, 12.4, 12.5, 12.6], "RPBE": [-2.58, 0.11, 12.0, 12.2, 12.3], "bonds_at_the_saddle": "O–O 1.65 Å", "log10_prefactor": 13.2}, {"step": "CHC* + O* → CHCO*", "rev-vdW-DF2": [-0.22, 1.61, -4.2, -1.2, 0.9], "r²SCAN+rVV10": [-0.03, 1.78, -6.0, -2.7, -0.3], "optB88-vdW": [-0.32, 1.57, -3.7, -0.8, 1.3], "RPBE": [-0.56, 1.57, -3.8, -0.9, 1.2], "bonds_at_the_saddle": "C–O 1.90 Å", "log10_prefactor": 13.0}, {"step": "CHCO* → CO* + CH*", "rev-vdW-DF2": [-1.19, 0.24, 11.0, 11.4, 11.7], "r²SCAN+rVV10": [-1.33, 0.2, 11.4, 11.8, 12.0], "optB88-vdW": [-1.13, 0.32, 10.1, 10.7, 11.0], "RPBE": [-1.11, 0.31, 10.2, 10.8, 11.1], "bonds_at_the_saddle": "C–C 1.59 Å", "log10_prefactor": 13.5}, {"step": "CH* + O* → HCO*", "rev-vdW-DF2": [0.4, 1.68, -4.6, -1.5, 0.7], "r²SCAN+rVV10": [0.52, 1.84, -6.3, -2.9, -0.4], "optB88-vdW": [0.36, 1.69, -4.6, -1.5, 0.7], "RPBE": [0.28, 1.66, -4.4, -1.3, 0.9], "bonds_at_the_saddle": "C–O 1.81 Å", "log10_prefactor": 13.3}, {"step": "HCO* → CO* + H*", "rev-vdW-DF2": [-1.08, 0.34, 10.3, 10.8, 11.2], "r²SCAN+rVV10": [-1.15, 0.31, 10.7, 11.2, 11.5], "optB88-vdW": [-1.01, 0.39, 9.8, 10.4, 10.9], "RPBE": [-1.15, 0.35, 10.2, 10.8, 11.2], "bonds_at_the_saddle": "C–H 1.19 Å", "log10_prefactor": 13.9}, {"step": "C* + O* → CO*", "rev-vdW-DF2": [-0.96, 1.84, -6.1, -2.7, -0.3], "r²SCAN+rVV10": [-0.79, 2.03, -8.2, -4.4, -1.8], "optB88-vdW": [-1.0, 1.84, -6.1, -2.7, -0.3], "RPBE": [-1.24, 1.8, -5.7, -2.4, 0.0], "bonds_at_the_saddle": "C–O 1.86 Å", "log10_prefactor": 13.5}, {"step": "CO* + O* → CO2*", "times": "3", "values": "as above"}, {"step": "CO2* → CO2(g)", "times": "3", "values": "as above"}, {"step": "2 H* → H2*, with no saddle by assumption", "times": "1/2", "values": "as above"}, {"step": "H2* → H2(g)", "times": "1/2", "values": "as above"}]}]}, "competing_reactions": {"fastest_steps_of_each_reactant_and_ligand": {"Rh(CH2CHCH2)(CO)2*": [{"step": "Rh(CH2CHCH2)(CO)2* → Rh(CH2CHCH2)(CO)* + CO*", "rev-vdW-DF2": [-0.11, 0.25, 10.7, 11.1, 11.5], "r²SCAN+rVV10": [-0.1, 0.24, 10.8, 11.3, 11.6], "optB88-vdW": [-0.07, 0.26, 10.6, 11.1, 11.4], "RPBE": [-0.14, 0.22, 11.1, 11.5, 11.7], "bonds_at_the_saddle": "Rh–C 2.76 Å", "log10_prefactor": 13.4}, {"step": "Rh(CH2CHCH2)(CO)2* → Rh(CO)2* + CH2CHCH2*", "note": "Its top is the highest of several saddles.", "rev-vdW-DF2": [-0.18, 0.53, 7.6, 8.4, 9.0], "r²SCAN+rVV10": [-0.3, 0.5, 7.9, 8.7, 9.2], "optB88-vdW": [-0.08, 0.61, 6.8, 7.8, 8.4], "RPBE": [0.23, 0.93, 3.4, 4.9, 6.0], "bonds_at_the_saddle": "Rh–C 2.20 Å", "log10_prefactor": 13.1}, {"step": "Rh(CH2CHCH2)(CO)2* → Rh(CH2CHCH)(CO)2* + H*", "values": "as above"}, {"step": "Rh(CH2CHCH2)(CO)2* → Rh(CH2CHCH2)(CO)2(g)", "rev-vdW-DF2": [3.27, 3.27, -15.7, -9.8, -5.7], "r²SCAN+rVV10": [3.78, 3.78, -21.2, -14.3, -9.5], "optB88-vdW": [3.25, 3.25, -15.5, -9.7, -5.5], "RPBE": [1.63, 1.63, 1.7, 4.6, 6.6], "log10_prefactor": 18.9}], "O2*": [{"step": "O2* → 2 O*", "values": "as above"}, {"step": "O2* → O2(g)", "rev-vdW-DF2": [1.7, 1.7, -1.0, 2.1, 4.2], "r²SCAN+rVV10": [1.71, 1.71, -1.1, 2.0, 4.1], "optB88-vdW": [1.73, 1.73, -1.3, 1.8, 3.9], "RPBE": [0.92, 0.92, 7.3, 8.9, 10.0], "log10_prefactor": 17.0}], "CH2CHCH2*": [{"step": "CH2CHCH2* → CH2CHCH* + H*", "rev-vdW-DF2": [0.06, 0.53, 8.2, 9.0, 9.5], "r²SCAN+rVV10": [0.0, 0.5, 8.6, 9.3, 9.8], "optB88-vdW": [0.17, 0.66, 6.9, 7.9, 8.6], "RPBE": [0.19, 0.68, 6.7, 7.7, 8.4], "bonds_at_the_saddle": "C–H 1.60 Å", "log10_prefactor": 13.7}, {"step": "CH2CHCH2* + O* → CH2CHCH* + OH*", "rev-vdW-DF2": [0.35, 1.48, -1.2, 1.3, 3.0], "r²SCAN+rVV10": [0.28, 1.54, -1.8, 0.8, 2.6], "optB88-vdW": [0.43, 1.61, -2.6, 0.1, 2.0], "RPBE": [0.49, 1.65, -3.0, -0.2, 1.7], "bonds_at_the_saddle": "C–H 1.45 Å, H–O 1.30 Å", "log10_prefactor": 14.3}], "CO*": [{"step": "CO* → CO(g)", "rev-vdW-DF2": [2.1, 2.1, -5.7, -1.9, 0.7], "r²SCAN+rVV10": [2.3, 2.3, -7.8, -3.7, -0.8], "optB88-vdW": [2.0, 2.0, -4.6, -1.0, 1.5], "RPBE": [1.58, 1.58, -0.2, 2.7, 4.6], "log10_prefactor": 16.6}, {"step": "CO* → C* + O*", "rev-vdW-DF2": [0.96, 2.8, -16.9, -11.8, -8.2], "r²SCAN+rVV10": [0.79, 2.83, -17.2, -12.1, -8.4], "optB88-vdW": [1.0, 2.84, -17.4, -12.2, -8.5], "RPBE": [1.24, 3.04, -19.5, -13.9, -10.0], "bonds_at_the_saddle": "C–O 1.86 Å", "log10_prefactor": 12.8}]}, "the_precursor_alone": {"about": "One dose and purge of the precursor on the clean face at 400 °C, in rev-vdW-DF2's simulation.", "gases_given_off_less_taken_up_per_nm2": {"CO(g)": 610, "C2H2(g)": 450, "H2(g)": 310, "Rh(CH2CHCH2)(CO)2(g)": -300, "CH3CHCH2(g)": 0.23}, "left_on_each_nm2": {"CCHC*": 3.6, "C2*": 0.52, "C*": 0.12}, "one_of_its_routes": "Rh(CH2CHCH2)(CO)2(g) → Rh(s) + 3/2 C2H2(g) + 2 CO(g) + H2(g)", "steps": [{"step": "Rh(CH2CHCH2)(CO)2(g) → Rh(CH2CHCH2)(CO)2*", "values": "as above"}, {"step": "Rh(CH2CHCH2)(CO)2* → Rh(CH2CHCH2)(CO)* + CO*", "values": "as above"}, {"step": "Rh(CH2CHCH2)(CO)* → Rh(CH2CHCH2)* + CO*", "rev-vdW-DF2": [0.08, 0.19, 10.6, 11.0, 11.2], "r²SCAN+rVV10": [0.12, 0.2, 10.5, 10.9, 11.1], "optB88-vdW": [0.13, 0.2, 10.5, 10.9, 11.1], "RPBE": [0.06, 0.21, 10.4, 10.8, 11.1], "bonds_at_the_saddle": "Rh–O 3.15 Å", "log10_prefactor": 12.6}, {"step": "Rh(CH2CHCH2)* → Rh* + CH2CHCH2*", "rev-vdW-DF2": [0.16, 0.38, 8.5, 9.1, 9.5], "r²SCAN+rVV10": [0.1, 0.34, 9.0, 9.5, 9.8], "optB88-vdW": [0.17, 0.41, 8.1, 8.8, 9.2], "RPBE": [0.56, 0.82, 3.8, 5.2, 6.2], "bonds_at_the_saddle": "Rh–C 2.18 Å", "log10_prefactor": 12.4}, {"step": "CH2CHCH2* → CH2CHCH* + H*", "values": "as above"}, {"step": "CH2CHCH* → CH2CHC* + H*", "values": "as above"}, {"step": "CH2CHC* → CHCHC* + H*", "values": "as above"}, {"step": "CHCHC* → CCHC* + H*", "values": "as above"}, {"step": "CCHC* → CHC* + C*", "values": "as above"}, {"step": "CHC* + H* → C2H2*", "rev-vdW-DF2": [-0.27, 0.7, 6.0, 7.3, 8.3], "r²SCAN+rVV10": [-0.17, 0.75, 5.4, 6.8, 7.8], "optB88-vdW": [-0.4, 0.7, 6.0, 7.3, 8.3], "RPBE": [-0.39, 0.7, 6.0, 7.3, 8.2], "bonds_at_the_saddle": "C–H 1.61 Å", "log10_prefactor": 13.5}, {"step": "CO* → CO(g)", "times": "2", "values": "as above"}, {"step": "C* + H* → CH*", "rev-vdW-DF2": [-0.28, 0.74, 5.5, 6.9, 7.8], "r²SCAN+rVV10": [-0.17, 0.82, 4.7, 6.2, 7.3], "optB88-vdW": [-0.35, 0.74, 5.5, 6.9, 7.9], "RPBE": [-0.37, 0.73, 5.6, 7.0, 8.0], "bonds_at_the_saddle": "C–H 1.61 Å", "log10_prefactor": 13.4}, {"step": "2 CH* → C2H2*", "times": "1/2", "rev-vdW-DF2": [0.46, 1.14, 0.6, 2.8, 4.3], "r²SCAN+rVV10": [0.57, 1.21, -0.1, 2.1, 3.7], "optB88-vdW": [0.4, 1.13, 0.7, 2.9, 4.4], "RPBE": [0.4, 1.13, 0.8, 2.9, 4.4], "bonds_at_the_saddle": "C–C 2.31 Å", "log10_prefactor": 12.8}, {"step": "C2H2* → C2H2(g)", "times": "3/2", "rev-vdW-DF2": [2.86, 2.86, -13.0, -7.8, -4.2], "r²SCAN+rVV10": [3.15, 3.15, -16.1, -10.4, -6.4], "optB88-vdW": [2.71, 2.71, -11.5, -6.6, -3.1], "RPBE": [2.1, 2.1, -5.0, -1.2, 1.5], "log10_prefactor": 17.3}, {"step": "2 H* → H2*, with no saddle by assumption", "values": "as above"}, {"step": "H2* → H2(g)", "values": "as above"}, {"step": "Rh* → Rh(s)", "values": "as above"}]}, "by_thermodynamics": {"about": "Each reactant's most favourable overall reaction by itself or with the film, whatever its rate, among the calculated solids and this network's gases, by rev-vdW-DF2's free energy at 300 °C.", "Rh(CH2CHCH2)(CO)2": {"reaction": "Rh(CH2CHCH2)(CO)2(g) → Rh(s) + 11/4 C(s) + CO2(g) + 5/4 CH4(g)", "electronic energy, and free energy at 200, 300 and 400 °C with each gas at 1 bar, in eV": {"rev-vdW-DF2": [-2.98, -3.39, -3.47, -3.55], "r²SCAN+rVV10": [-3.1, -3.51, -3.59, -3.67], "optB88-vdW": [-2.92, -3.33, -3.41, -3.49], "RPBE": [-2.18, -2.58, -2.67, -2.74]}, "agreement": "The functionals agree on the sign at 300 °C, where they differ by up to 0.92 eV, or 28% of its mean size."}, "O2": {"reaction": "Rh(s) + O2(g) → RhO2(s)", "electronic energy, and free energy at 200, 300 and 400 °C with each gas at 1 bar, in eV": {"rev-vdW-DF2": [-2.83, -1.84, -1.65, -1.45], "r²SCAN+rVV10": [-3.03, -2.04, -1.85, -1.66], "optB88-vdW": [-3.05, -2.07, -1.87, -1.68], "RPBE": [-1.83, -0.85, -0.65, -0.46]}, "agreement": "The functionals agree on the sign at 300 °C, where they differ by up to 1.22 eV, or 81% of its mean size."}}, "decomposition_in_the_gas": {"method": "Single points in Gaussian bases in our DFT code, on PBE0-D3(BJ) structures, for the single steps that a search with the learned potential OrbMol-v2 found likeliest. Saddles have transition-state theory's rates, and bonds that break without one a ceiling, from rejoining at every collision. The rates are for 10 Pa of the vapour in 100 Pa of N2, and are forward ones alone, so less is lost where the products rejoin. Surfaces, chains and routes of several steps aren't counted, and can be far faster. Against 5 measured rates of silanes' and aluminium alkyls' eliminations at high pressure, the rates were off by a mean factor of 18.1 in ωB97M-V, 19.8 in PBE0-D3(BJ) and 86.0 in r²SCAN-D4. As free-energy barriers, in ωB97M-V, 8 differences between them of over 0.2 eV (0.68 on average) were 29% off, and 100% had the right sign. So ωB97M-V missed our pass mark (tenfold, with differences under 50% off and 85% right in sign). No transition metal's rate was checked, nor the slowing at low pressure. These rates aren't in the simulation.", "Rh(CH2CHCH2)(CO)2": {"fastest_at_400_°C": "Rh(CH2CHCH2)(CO)2 → Rh(CH2CHCH2)(CO) + CO", "log10 of a ceiling on the calculated channels' forward rate per second at 200, 300 and 400 °C": {"ωB97M-V": [-1.3, 1.8, 3.7], "PBE0-D3(BJ)": [-3.8, 0.0, 2.5], "r²SCAN-D4": [-5.3, -1.3, 1.5], "ωB97M(2)": [-3.3, 0.4, 2.8], "CCSD(T)": [-2.2, 1.2, 3.3]}}, "O2": {"fastest_at_400_°C": "O2 → 2 O", "log10 of a ceiling on the calculated channels' forward rate per second at 200, 300 and 400 °C": {"ωB97M-V": [-48.3, -38.7, -32.0], "PBE0-D3(BJ)": [-49.1, -39.4, -32.5], "r²SCAN-D4": [-51.4, -41.2, -34.1], "ωB97M(2)": [-47.9, -38.4, -31.7], "CCSD(T)": [-45.8, -36.6, -30.2]}}}}, "simulated_growth": {"about": "Simulated every 25 °C. Growth is the metal's atoms a nm² in the last cycle, and counts from 0.15. It's unlimited, as in chemical vapour deposition, if it's over 30 or if a dose of the precursor by itself still deposits over a quarter as much after 200 to 1,900 s of it, on the shared steps, which lack any traps or routes that this cycle's add. That deposit may then still be changing, by tenfold or more. What one reactant deposits otherwise is named at about that share, and etching is a net loss of the metal. Such rates assume an endless supply of gas. Self-limited growth needn't be saturated, since the cycle may clear the residues that stop a reactant by itself. A window is where growth is self-limited, the metal's share of the deposit is within 9 at.% of the film's, the precursor doesn't go on depositing with its residues, and no foreign solid is named. One is named only if it's favoured at the end of every dose (in unlimited growth, of the precursor's), among the elements and the incomplete set of compounds, nearly all binary, that were calculated. The face also has to hold over one atom a nm² of each of its foreign elements, even if only in whole ligands, so a solid may be favoured within a window too. Of several, the one that gains most for each of its atoms is named, though another may be more stable. Where the cycles swing, and no solid passes that test in all of them, one that passes it in over half of them is named. All four functionals put every checked deposition from a halide, a carbonyl or RuO4 too far uphill, by about half of its enthalpy's mean size, so a lack of growth, or etching, may be false even where they agree.", "doubt": "Its outcome depends on steps whose tops weren't found. The precursor's carbon has no sink in the model's main runs, so any that stays shuts the face, and limits the growth by assumption. A lack of deposition by the precursor alone, or a window's upper end, is therefore no sign that it's stable. In the other limit, if its carbon can also become graphite with no barrier, which may be too easy, the precursor alone first goes on depositing at 200 °C in rev-vdW-DF2. Only bare C atoms and chains become graphite, so any other fragments can jam the face, and delay that by over 100 K. RhO2 leaves as fast as its vapour pressure in the model allows at 350 to 400 °C in RPBE. That rate is an upper bound, and the pressure can be several powers of ten off, so any etching, onset or end of growth there is unsure. Whether rev-vdW-DF2 has a window rests on which adsorbates are assumed to crowd each other.", "rev-vdW-DF2": {"outcomes": {"50 to 150 °C": "no growth of Rh, with solid C favoured", "175 to 225 °C": "self-limited growth", "250 to 650 °C": "unlimited growth, with solid C favoured"}, "°C": [100, 150, 200, 250, 300, 350, 400], "Rh in a cycle": [0, 0, 4.1, 4.6, 16, 80, 300], "Rh from the precursor alone, with no sink for its carbon": [0, 0, 0.053, 1.2, 13, 77, 300], "Rh from the precursor alone, if its residues can form solids, and its carbon graphite, with no barrier": [0, 0, 4.1, 6.1, 40, 430, 3400], "C left in broken ligands by its first dose": [7.2, 12, 12, 12, 12, 12, 12], "at_150_°C_where_the_cycles_give_no_growth": {"left_on_each_nm2": {"O*": 14, "CCHC*": 3.6, "RhO(CH2CHCH2)*": 0.31}, "most_limiting_step": "CCHC* → CHC* + C*, in the dose and purge of O2. Its barrier on the bare face is 1.13 eV. Made ten times faster both ways, it raises the growth a few cycles later from 4.8e-05 to 4, the most of 1 tried that pile up no residue. Over the last 20 of 200 more cycles the mean growth is 4 with that haste, and 0.0001 without."}}, "r²SCAN+rVV10": {"outcomes": {"50 to 150 °C": "no growth of Rh, with solid C favoured", "175 to 200 °C": "self-limited growth, with solid C favoured", "225 to 250 °C": "self-limited growth", "275 to 650 °C": "unlimited growth, with solid C favoured"}, "°C": [100, 150, 200, 250, 300, 350, 400], "Rh in a cycle": [0, 0, 3.8, 4.5, 8.1, 48, 220], "Rh from the precursor alone, with no sink for its carbon": [0.009, 0, 0.043, 0.53, 6.2, 46, 220], "Rh from the precursor alone, if its residues can form solids, and its carbon graphite, with no barrier": [0.009, 0, 0.085, 5.0, 18, 170, 1400], "where_the_layer_swings_from_cycle_to_cycle_so_that_the_last_ones'_mean_is_given": "225 °C", "C left in broken ligands by its first dose": [7.1, 7.9, 12, 12, 12, 12, 12], "at_150_°C_where_the_cycles_give_no_growth": {"left_on_each_nm2": {"O*": 14, "CCHC*": 3.7, "RhO(CH2CHCH2)*": 0.5}, "most_limiting_step": "Rh(CH2CHCH2)* → Rh* + CH2CHCH2*, in the dose and purge of O2. Its barrier on the bare face is 0.34 eV. Made ten times faster both ways, it raises the growth a few cycles later from 0.00065 to 0.0085, the most of 1 tried that pile up no residue. Over the last 20 of 200 more cycles the mean growth is 0.0014 with that haste, and 0.00047 without. It makes a bare adatom, which real growth may not need."}}, "optB88-vdW": {"outcomes": {"50 to 150 °C": "no growth of Rh, with solid C favoured", "175 to 225 °C": "self-limited growth", "250 to 650 °C": "unlimited growth, with solid C favoured"}, "°C": [100, 150, 200, 250, 300, 350, 400], "Rh in a cycle": [0, 0, 4.2, 8.5, 73, 610, 3100], "Rh from the precursor alone, with no sink for its carbon": [0, 0.0088, 0.18, 4.6, 69, 610, 3100], "Rh from the precursor alone, if its residues can form solids, and its carbon graphite, with no barrier": [0, 0.0099, 4.2, 9.3, 90, 940, 6900], "C left in broken ligands by its first dose": [7.5, 12, 12, 12, 12, 12, 12], "at_150_°C_where_the_cycles_give_no_growth": {"left_on_each_nm2": {"O*": 14, "CCHC*": 2.5, "RhO(CH2CHCH2)*": 1.2}, "most_limiting_step": "CCHC* → CHC* + C*, in the dose and purge of O2. Its barrier on the bare face is 1.13 eV. Made ten times faster both ways, it raises the growth a few cycles later from 2.2e-05 to 4, the most of 1 tried that pile up no residue. Over the last 20 of 200 more cycles the mean growth is 4 with that haste, and 3.7e-05 without."}}, "RPBE": {"outcomes": {"50 to 150 °C": "no growth of Rh, with solid C favoured", "175 to 200 °C": "self-limited growth, with solid C favoured", "225 to 600 °C": "unlimited growth, with solid C favoured", "625 to 650 °C": "etching"}, "°C": [100, 150, 200, 250, 300, 350, 400], "Rh in a cycle": [0, 0.1, 3.1, 12, 67, 190, 370], "Rh from the precursor alone, with no sink for its carbon": [0, 0.015, 0.54, 9.2, 64, 180, 360], "Rh from the precursor alone, if its residues can form solids, and its carbon graphite, with no barrier": [0, 0.043, 4.3, 22, 390, 9000, 140000], "C left in broken ligands by its first dose": [8.1, 10, 10, 9.8, 8.8, 7.5, 6.5], "at_150_°C_where_the_cycles_give_no_growth": {"left_on_each_nm2": {"O*": 8.0, "CCHC*": 3.4, "CH*": 0.14, "RhO(CH2CHCH2)*": 0.078}, "most_limiting_step": "CCHC* → CHC* + C*, in the dose and purge of O2. Its barrier on the bare face is 1.18 eV. Made ten times faster both ways, it raises the growth a few cycles later from 0.1 to 0.24, the most of 26 tried that pile up no residue. Over the last 20 of 200 more cycles the mean growth is 0.24 with that haste, and 0.1 without."}}, "rev-vdW-DF2, if every adsorbate crowds every other": {"50 to 200 °C": "no growth of Rh, with solid C favoured", "225 to 250 °C": "unlimited growth, with solid C favoured", "275 to 375 °C": "no growth of Rh, with solid RhO2 favoured", "400 to 650 °C": "unlimited growth, with solid C favoured"}}, "one_simulated_cycle": {"about": "Cycle 100 of rev-vdW-DF2's simulation at 200 °C, on each nm². Only the largest amounts are given.", "doses": [{"dose": "Rh(CH2CHCH2)(CO)2", "gases_given_off_less_taken_up": {"H2(g)": 7.9, "CO2(g)": 7.4, "Rh(CH2CHCH2)(CO)2(g)": -4.1, "CO(g)": 0.75, "H2O(g)": 0.21, "C2H2(g)": 0.089}, "left_after_its_purge": {"CCHC*": 4.0, "O*": 4.0}}, {"dose": "O2", "gases_given_off_less_taken_up": {"O2(g)": -17, "CO2(g)": 12, "H2O(g)": 1.9, "H2(g)": 0.07}, "left_after_its_purge": {"O*": 12}}], "atoms_still_piling_up_in_each_cycle": {"O": 0.0073}}, "simulated_window_up_to_400_°C": {"rev-vdW-DF2": "175 to 225 °C", "r²SCAN+rVV10": "225 to 250 °C", "optB88-vdW": "175 to 225 °C", "RPBE": "none", "agreement": "The functionals disagree on whether there is one.", "rev-vdW-DF2, if every adsorbate crowds every other": "none", "rev-vdW-DF2, if the steps whose tops weren't found have no barrier": "175 to 250 °C", "what the precursor's own deposition leaves of each window if its carbon can also become graphite with no barrier": {"rev-vdW-DF2": "175 °C", "r²SCAN+rVV10": "none", "optB88-vdW": "none"}, "caveat": "Within rev-vdW-DF2's window, a long dose of the precursor by itself favours solid C. It might go on decomposing on that solid, which the model can't show, so a real window may end far lower.", "solids_within_a_cycle": "At 200 °C rev-vdW-DF2 favours solid C after Rh(CH2CHCH2)(CO)2, by 1.22 eV an atom; and RhO2 after O2, by 0.37 eV an atom. The model keeps such atoms on top, for another dose to remove, so a real film may be less pure, or that solid.", "self-limited growth, without the window's other conditions": {"rev-vdW-DF2": "175 to 225 °C", "r²SCAN+rVV10": "175 to 250 °C", "optB88-vdW": "175 to 225 °C", "RPBE": "175 to 200 °C"}}}